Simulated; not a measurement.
{"formula": "Nb2AlC", "space_group": "P6_3/mmc", "property": "the elastic constants, and the bulk, shear and Young's moduli", "method": {"name": "small strains, starting from the crystal as relaxed in revPBE", "program": "our DFT code", "run_in": "revPBE", "as_run": ["Our DFT code strained the relaxed crystal, in revPBE."], "in_general": "The cell is strained slightly along each independent direction, its atoms are relaxed, and the elastic constants are read from the stresses, in the ground state's own method and magnetic order. The moduli are Hill's means for a dense polycrystal at 0 K. They say how a perfect crystal gives at first, and nothing of when it yields or breaks. Our DFT code, VASP or ABINIT gives the forces and stresses, and our own scripts fit the constants to them. Outside our DFT code they also relax the atoms, and they correct VASP's stress for its cutoff."}, "notes": ["Our DFT code strained the relaxed crystal, in revPBE."], "values": {"bulk_modulus_in_GPa": 169, "shear_modulus_in_GPa": 113, "Young's_modulus_in_GPa": 278}, "structure": {"cell": {"a": 3.13, "c": 13.998}, "sites": [["Nb", "4f", "1/3", "2/3", 0.5886], ["Al", "2c", "1/3", "2/3", 0.25], ["C", "2a", 0, 0, 0]], "relaxed_in": "revPBE", "starting_structure": "a calculated one from the Materials Project"}, "notes_on_the_results": {"notes": ["Elastic constants in GPa (atoms relaxed under strains of about 2%, x along a and y in the plane of a and b): C₁₁ = 306, C₁₂ = 87.2, C₁₃ = 113, C₃₃ = 285, C₄₄ = 135.", "A polycrystal, by Hill's mean: bulk modulus 169 GPa, shear modulus 113 GPa, Young's modulus 278 GPa, Poisson's ratio 0.23."]}, "run_times": {"this_calculation": ["Our DFT code, revPBE relaxation in a fixed cell for the elastic constants, 4 runs (8 atoms, 2,420 k-points): from 9 s (3 steps) to 47 s (4 steps) on 16 vCPUs, summing to 1.8 min."]}}